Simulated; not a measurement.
{"formula": "RbTmMgTe3", "space_group": "Cmcm", "property": "band gap", "method": {"name": "HSE06, without phonons or spin–orbit coupling, but for the values that name the coupling", "program": "our DFT code", "known_error": "In our tests on six semiconductors with 4f electrons in the core, HSE06's gap was narrower than the measured one, mostly an edge of absorption, by 0.35 eV on average and by up to 0.6."}, "notes": ["Real 4f levels can lie within the gap, and absorb light below it.", "Coordinates of k are in the reciprocal axes of the conventional cell.", "The remaining notes are on the crystal's structure and ground state.", "Tm is calculated as trivalent, with its 4f electrons held in the core, so their moment and levels are left out. Its PAW file is pslibrary's, regenerated with an added f projector that was set by agreement with VASP.", "Tm's empty 4f level may really lie below the conduction band, and narrow the gap.", "The ground state's values with spin–orbit coupling are our DFT code's without it, plus the changes that VASP finds in r²SCAN, since our DFT code can't add it with our PAW files that hold 4f electrons in the core."], "caution": "The crystal's structure or ground state is in some doubt; see the notes after the results.", "structure": {"cell": {"a": 4.447, "b": 16.007, "c": 11.654}, "sites": [["Rb", "4c", 0, 0.2524, 0.25], ["Tm", "4a", 0, 0, 0], ["Mg", "4c", 0, 0.5379, 0.25], ["Te", "4c", 0, 0.9333, 0.25], ["Te", "8f", 0, 0.3728, 0.5498]], "relaxed_in": "r²SCAN+rVV10", "starting_structure": "a calculated one from the Alexandria database"}, "values": {"band_gap_eV": 2.38, "gap_type": "indirect", "valence_top_at": "Γ", "conduction_bottom_at": "zone-boundary point k = (0, 1, 0)", "least_direct_gap_eV": 2.47, "least_direct_gap_at": "zone-boundary point k = (0, 1, 0)", "band_gap_with_spin_orbit_eV": 2.12, "least_direct_gap_with_spin_orbit_eV": 2.21}, "ground_state": {"method": "r²SCAN+rVV10", "program": "our DFT code", "energy_above_hull_meV_per_atom": 7, "band_gap_eV": 2.03, "band_gap_with_spin_orbit_eV": 1.77, "magnetic_order_without_4f_moments": "none"}, "notes_on_the_results": {"notes": ["The gap with spin–orbit coupling is HSE06's, less the 0.26 eV that the coupling takes from the gap in VASP's r²SCAN on this structure. That is only an estimate, and may be too wide, since VASP's band edges weren't searched for. The least direct gap with it is estimated in the same way. The coupling can't be added in our DFT code, since our PAW files with 4f electrons in the core are only scalar-relativistic.", "The remaining notes are on the crystal's structure and ground state.", "The ground state's band edges weren't searched for again with spin–orbit coupling, so its gap with that may be too wide."]}, "run_times": {"this_property": ["Our DFT code, HSE06 single point with band energies (12 atoms, 24 k-points, bands at 3 k-points): 3.4 min on 16 vCPUs (Intel Xeon)."]}}